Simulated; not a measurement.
{"layers_of": "CH2CHCHCH2", "formula": "C4H6", "series": "Only the coverage changes.", "face": "Ru(10-15)", "about": "Part of a network of reactions for the thermal atomic layer deposition of Ru on itself. The slab was cut from the crystal at rev-vdW-DF2's lattice (a = 2.711, c = 4.276 Å), and is 7.2 Å thick, with its lowest 50% of atoms held. It has narrow (0001) terraces, between steps of both close-packed sorts. In rev-vdW-DF2's tests of this slab with Cl, CO and an adatom, a finer k-mesh than the energies' moved an energy of adsorption by up to 0.01 eV (0.6%), a wider cell (where the site was the same) by 0.01 eV (0.6%), and more held layers by 0.13 eV (7.0%), where the percentages are of those energies' mean size.", "method": "Plane-wave PAW DFT in our DFT code. rev-vdW-DF2 made the structures and vibrations, from starts that learned potentials proposed, and r²SCAN+rVV10, optB88-vdW and RPBE are single points on those structures. optB88-vdW is close kin to rev-vdW-DF2, so their agreement shows little. RPBE has no dispersion, so it binds large fragments too weakly, to the slab and to each other. A star marks what is adsorbed. Energies are electronic, with no zero-point energy unless they say so. PET-MAD ran with D3 dispersion. The slab is Ru80, with its lowest 40 atoms held, in a cell of 1.35 nm² by 25 Å, with a dipole correction. Its k-mesh is 2×2 shifted for structures and 3×3 for energies, which are extrapolated from a Gaussian smearing of 0.2 eV. Each energy had a search for lower electronic states. rev-vdW-DF2's also tested for a magnet, and the other methods have spin only where it found one. Each layer is the lowest that was found with every copy whole and touching the slab, and with no atom of the slab over about 1.8 Å from its site. It has to repeat with the cell, so an order that doesn't fit is missed. Copies may not come within bonding distance, of about 1.25 single bonds, except by metal, Si or B atoms, or as bare P. Nothing here tests a layer against breaking up, or against a compound of the film.", "known_errors": ["Against 9 binding energies of H, O and small molecules on Ru, Rh and Ir, derived from measurements, the mean absolute error was 0.33 eV (29% of the mean size) in rev-vdW-DF2, 0.49 (43%) in r²SCAN+rVV10, 0.33 (29%) in optB88-vdW and 0.29 (25%) in RPBE. In rev-vdW-DF2, all of them were too strong. RPBE's error is mostly that of NH₃ and two alkanes, which it binds too weakly or not at all. In rev-vdW-DF2, 7 differences between them of over 0.2 eV (0.61 on average) were 25% off, and 100% had the right sign. So rev-vdW-DF2 missed our pass mark (0.2 eV and 25%, with differences under 50% off and 85% right in sign). Trends between faces are barely tested. No measured case had a halogen, a precursor or a large ligand, or was on Mo or a compound.", "Against the 7 densest layers seen in vacuum on Ru and Rh, the mean absolute error was 0.10 of a layer (17% of the mean size) in rev-vdW-DF2, 0.14 (23%) in r²SCAN+rVV10, 0.10 (17%) in optB88-vdW and 0.08 (14%) in RPBE. Ours end where one more molecule binds by under 30 kT, partly at assumed temperatures, and Cl's and Br's were 56% and 31% too dense in rev-vdW-DF2, though slow sticking may limit the measured ones. Against 2 measured falls of binding with coverage on Ru, the mean absolute error was 0.18 eV (41% of the mean size) in rev-vdW-DF2, 0.15 (34%) in r²SCAN+rVV10, 0.18 (40%) in optB88-vdW and 0.07 (16%) in RPBE. So rev-vdW-DF2 met our pass mark (20% in the layers, and 0.2 eV and 50% in the falls). No measured case was of a large ligand, or on Mo or a compound.", "For 42 random fragments and faces, a search twice as long from another seed differed by 0.010 eV a copy on average over 216 counts (4% of their mean change with coverage), and 0.24 at worst, where no atom of the slab had moved by over 0.8 Å. Where one had, it was 0.037 eV a copy on average over 69 counts (11% of their mean change with coverage), and 0.23 at worst.", "In 54 random cases with no spin in the narrower cells, VASP's r²SCAN+rVV10 gave the changes in a copy's mean energy with coverage within 0.011 eV of this program's on average (2.4% of their mean size), and 0.05 eV at worst."], "search": "At each count the learned potential PET-MAD began 48 to 112 relaxations, of ordered and random arrangements and of changes to the lowest. Another learned potential also ranked the lowest, with short anneals. DFT relaxed up to 5 of each count, and a lower one may exist.", "reaction": "CH2CHCHCH2(g) → CH2CHCHCH2*", "how_to_read": "A further copy's energy is the mean for those added since the row before. Structures have z from the clean slab's highest atom, and leave out H. Distances between copies leave out H.", "clean_face_in_rev-vdW-DF2": {"sides_Å": [[12.57, 0.0], [-1.17, 10.78]], "repeats_of_its_smallest_cell": 4, "work_function_eV": 4.87, "highest_atoms_Å": "Ru 11.09 9.38 -2.29; Ru 11.38 6.69 -2.30; Ru 11.67 3.99 -2.30; Ru 11.97 1.30 -2.30; Ru 3.05 8.51 -1.58; Ru 3.34 5.82 -1.58; Ru 3.63 3.12 -1.58; Ru 3.93 0.43 -1.58; Ru 9.04 7.80 -1.49; Ru 9.34 5.10 -1.49; Ru 9.63 2.41 -1.49; Ru 8.75 10.49 -1.49; Ru 0.99 6.92 -0.91; Ru 1.29 4.23 -0.91; Ru 1.58 1.53 -0.91; Ru 0.70 9.62 -0.91; Ru 6.67 8.90 -0.76; Ru 6.97 6.21 -0.76; Ru 7.26 3.52 -0.76; Ru 7.55 0.82 -0.76; Ru 11.30 8.04 -0.15; Ru 11.60 5.35 -0.15; Ru 11.89 2.65 -0.15; Ru 11.01 10.74 -0.15; Ru 4.74 7.33 0.00; Ru 5.03 4.64 0.00; Ru 5.32 1.94 0.00; Ru 4.44 10.03 0.00"}, "layers": [{"copies": 1, "per_nm²": 0.7, "each_further_copy_eV": {"rev-vdW-DF2": -3.16, "r²SCAN+rVV10": -3.57, "optB88-vdW": -3.05, "RPBE": -2.03, "range": "1.54 eV, 52% of their mean size (0.52 eV without RPBE)", "signs": "agree"}, "in_rev-vdW-DF2": {"copies_by_their_bonds": {"C to 1 Ru (×2); C to 2 Ru (×2)": 1}, "bonds_to_the_slab_Å": {"C–Ru": "2.11 to 2.49"}, "mean_bader_charge_e": -0.36, "work_function_eV": 4.5, "largest_move_of_a_slab_atom_Å": 0.07, "structure_Å": "C 10.78 5.17 1.87; C 11.56 3.96 1.97; C 11.01 2.63 1.81; C 11.85 1.45 1.83"}}, {"copies": 2, "per_nm²": 1.5, "each_further_copy_eV": {"rev-vdW-DF2": -2.82, "r²SCAN+rVV10": -3.19, "optB88-vdW": -2.7, "RPBE": -1.68, "range": "1.51 eV, 58% of their mean size (0.49 eV without RPBE)", "signs": "agree"}, "mean_of_all_copies_eV": {"rev-vdW-DF2": -2.99, "r²SCAN+rVV10": -3.38, "optB88-vdW": -2.88, "RPBE": -1.86}, "in_rev-vdW-DF2": {"copies_by_their_bonds": {"C to 1 Ru (×2); C to 2 Ru (×2)": 2}, "bonds_to_the_slab_Å": {"C–Ru": "2.11 to 2.50"}, "to_the_nearest_other_copy_Å": "5.38", "mean_bader_charge_e": -0.4, "work_function_eV": 4.18, "largest_move_of_a_slab_atom_Å": 0.07, "structure_Å": "C 10.79 5.17 1.87; C 11.55 3.95 1.97; C 11.00 2.63 1.80; C 11.83 1.45 1.82; C 5.52 -2.01 1.89; C 6.08 -0.68 2.10; C 5.22 0.48 2.08; C 5.69 1.84 2.17"}}, {"copies": 3, "per_nm²": 2.2, "each_further_copy_eV": {"rev-vdW-DF2": -2.06, "r²SCAN+rVV10": -2.42, "optB88-vdW": -2.01, "RPBE": -0.62, "range": "1.80 eV, 101% of their mean size (0.41 eV without RPBE)", "signs": "agree"}, "mean_of_all_copies_eV": {"rev-vdW-DF2": -2.68, "r²SCAN+rVV10": -3.06, "optB88-vdW": -2.59, "RPBE": -1.44}, "in_rev-vdW-DF2": {"copies_by_their_bonds": {"C to 1 Ru (×4)": 2, "C to 1 Ru (×2); C to 2 Ru (×2)": 1}, "bonds_to_the_slab_Å": {"C–Ru": "2.12 to 2.50"}, "to_the_nearest_other_copy_Å": "3.26 to 4.76", "mean_bader_charge_e": -0.38, "work_function_eV": 4.11, "largest_move_of_a_slab_atom_Å": 0.1, "structure_Å": "C 5.49 -2.01 1.89; C 6.03 -0.68 2.12; C 5.17 0.47 2.08; C 5.63 1.84 2.19; C 12.87 3.22 1.85; C 11.68 2.45 2.03; C 11.70 1.01 2.00; C 12.90 0.24 1.98; C 10.38 5.42 1.62; C 9.99 6.81 1.58; C 10.80 7.89 2.03; C 12.22 7.79 1.97"}}, {"copies": 4, "per_nm²": 3.0, "each_further_copy_eV": {"rev-vdW-DF2": -1.71, "r²SCAN+rVV10": -2.05, "optB88-vdW": -1.45, "RPBE": 0.27, "range": "2.32 eV, 169% of their mean size (0.60 eV without RPBE)", "signs": "differ, but only by RPBE's"}, "mean_of_all_copies_eV": {"rev-vdW-DF2": -2.44, "r²SCAN+rVV10": -2.81, "optB88-vdW": -2.31, "RPBE": -1.02}, "in_rev-vdW-DF2": {"copies_by_their_bonds": {"C to 1 Ru (×4)": 1, "C to 1 Ru (×3); C to 2 Ru; H to 1 Ru": 1, "C to 1 Ru (×2); C to 2 Ru (×2)": 1, "C to 1 Ru (×2); C to 2 Ru; C to 3 Ru": 1}, "bonds_to_the_slab_Å": {"C–Ru": "2.12 to 2.54", "H–Ru": "1.98"}, "to_the_nearest_other_copy_Å": "3.14 to 3.56", "mean_bader_charge_e": -0.53, "work_function_eV": 3.81, "largest_move_of_a_slab_atom_Å": 0.15, "structure_Å": "C 5.23 1.03 2.08; C 5.85 2.32 2.10; C 5.08 3.54 2.09; C 5.70 4.83 2.09; C 6.83 8.82 1.56; C 8.14 8.66 1.07; C 8.68 7.35 0.71; C 10.03 6.97 1.24; C 12.37 -0.01 2.04; C 11.65 1.23 1.93; C 12.27 2.52 2.00; C 11.48 3.72 1.85; C 0.79 8.10 1.07; C 1.69 6.99 1.31; C 3.09 7.17 1.66; C 3.71 8.47 1.76"}}, {"copies": 5, "per_nm²": 3.7, "each_further_copy_eV": {"rev-vdW-DF2": -1.06, "r²SCAN+rVV10": -1.29, "optB88-vdW": -1.15, "RPBE": 0.83, "range": "2.12 eV, 196% of their mean size (0.23 eV without RPBE)", "signs": "differ, but only by RPBE's"}, "mean_of_all_copies_eV": {"rev-vdW-DF2": -2.16, "r²SCAN+rVV10": -2.5, "optB88-vdW": -2.08, "RPBE": -0.65}, "in_rev-vdW-DF2": {"copies_by_their_bonds": {"C to 1 Ru (×4)": 4, "C to 1 Ru (×3); C to 2 Ru": 1}, "bonds_to_the_slab_Å": {"C–Ru": "2.13 to 2.44"}, "to_the_nearest_other_copy_Å": "3.26 to 3.34", "mean_bader_charge_e": -0.47, "work_function_eV": 3.91, "largest_move_of_a_slab_atom_Å": 0.16, "structure_Å": "C 10.90 4.83 1.89; C 11.28 3.43 1.91; C 10.47 2.36 1.45; C 9.15 2.50 0.78; C 1.76 5.22 0.99; C 3.12 4.83 1.42; C 4.05 5.81 1.92; C 3.77 7.24 2.03; C -0.86 10.91 2.01; C -1.86 9.90 2.04; C -1.56 8.48 2.07; C -0.23 8.00 1.91; C 6.26 1.95 2.17; C 4.87 2.12 2.31; C 3.96 1.13 1.87; C 4.33 -0.28 1.77; C 7.81 5.98 1.35; C 7.07 7.18 1.45; C 7.65 8.48 1.23; C 6.90 9.67 1.43"}}, {"copies": 6, "per_nm²": 4.4, "each_further_copy_eV": {"rev-vdW-DF2": 0.3, "r²SCAN+rVV10": 0.15, "optB88-vdW": 0.4, "RPBE": 1.68, "range": "1.53 eV, 242% of their mean size (0.25 eV without RPBE)", "signs": "agree"}, "mean_of_all_copies_eV": {"rev-vdW-DF2": -1.75, "r²SCAN+rVV10": -2.06, "optB88-vdW": -1.66, "RPBE": -0.26}, "in_rev-vdW-DF2": {"copies_by_their_bonds": {"C to 1 Ru (×3); C to 2 Ru": 1, "C to 1 Ru (×2); C to 3 Ru": 1, "C to 1 Ru (×4)": 1, "C to 1 Ru; C to 2 Ru": 1, "C to 1 Ru (×3); C to 2 Ru; H to 1 Ru": 1, "C to 1 Ru (×2)": 1}, "bonds_to_the_slab_Å": {"C–Ru": "2.14 to 2.52", "H–Ru": "1.88"}, "to_the_nearest_other_copy_Å": "3.19 to 3.27", "mean_bader_charge_e": -0.46, "work_function_eV": 3.97, "largest_move_of_a_slab_atom_Å": 0.22, "structure_Å": "C 7.91 6.94 1.11; C 7.13 8.14 1.37; C 7.51 9.49 1.21; C 8.81 10.02 0.77; C 0.36 0.02 2.02; C -0.36 1.24 2.14; C 0.16 2.55 1.93; C 1.32 2.78 1.11; C -1.30 5.77 1.97; C -1.09 7.22 2.04; C 0.18 7.78 1.73; C 1.29 6.94 1.26; C 5.03 3.88 4.21; C 4.16 3.79 3.18; C 3.97 4.76 2.11; C 4.76 5.95 1.92; C 6.70 2.12 1.73; C 7.29 3.43 1.51; C 8.59 3.69 1.01; C 9.60 2.66 0.73; C 5.08 10.53 4.14; C 4.63 9.57 3.30; C 3.65 9.69 2.23; C 3.05 10.90 1.73"}}, {"copies": 7, "per_nm²": 5.2, "each_further_copy_eV": {"rev-vdW-DF2": 1.95, "r²SCAN+rVV10": 1.8, "optB88-vdW": 2.12, "RPBE": 3.37, "range": "1.57 eV, 68% of their mean size (0.32 eV without RPBE)", "signs": "agree"}, "mean_of_all_copies_eV": {"rev-vdW-DF2": -1.22, "r²SCAN+rVV10": -1.51, "optB88-vdW": -1.12, "RPBE": 0.26}, "in_rev-vdW-DF2": {"copies_by_their_bonds": {"C to 1 Ru (×2); H to 1 Ru": 1, "C to 1 Ru (×4)": 1, "C to 1 Ru (×2)": 1, "C to 1 Ru; C to 3 Ru; H to 1 Ru": 1, "C to 1 Ru (×2); C to 2 Ru; C to 3 Ru; H to 1 Ru (×3)": 1, "C to 1 Ru; C to 2 Ru": 1, "C to 1 Ru (×2); C to 2 Ru (×2); H to 1 Ru": 1}, "bonds_to_the_slab_Å": {"C–Ru": "2.15 to 2.47", "H–Ru": "1.86 to 2.00"}, "to_the_nearest_other_copy_Å": "2.80 to 3.05", "mean_bader_charge_e": -0.45, "work_function_eV": 3.79, "largest_move_of_a_slab_atom_Å": 0.27, "structure_Å": "C 3.43 0.69 3.88; C 3.10 0.61 2.58; C 3.38 1.58 1.52; C 4.07 2.82 1.75; C 5.10 11.14 1.99; C 5.84 9.92 1.88; C 7.19 9.85 1.32; C 7.89 8.63 1.21; C 9.68 7.46 3.88; C 10.07 8.54 3.18; C 11.26 8.64 2.32; C 12.11 7.55 2.01; C 6.13 6.03 1.49; C 5.88 4.88 2.32; C 6.97 4.17 2.97; C 6.85 3.38 4.06; C 1.73 5.78 0.84; C 2.94 6.48 1.41; C 3.08 7.89 1.50; C 2.52 8.91 0.59; C 11.79 2.86 4.34; C 12.56 3.26 3.31; C 12.88 2.53 2.10; C 12.33 1.24 1.75; C 9.68 5.48 0.89; C 10.37 4.41 1.54; C 10.09 3.00 1.36; C 8.89 2.56 0.61"}}], "denser_layers": "The search stopped once further copies bound over 3.5 eV more weakly than a lone one on PET-MAD. Beyond 6 in the cell further copies are unbound against CH2CHCHCH2(g) in every method, so those rows are forced packings. A real layer may saturate well before that.", "lower_structures": ["In rev-vdW-DF2, with 7 in the cell, a start in which a copy rose out of contact with the slab ended 0.55 eV a cell lower, so that layer is at best metastable."], "whether_the_methods_agree_on_further_copies": {"margin_eV": 0.05, "on_each_member's_sign": {"agree": 5, "disagree": 2}, "on_each_pair's_order": {"agree": 21, "disagree": 0}}, "run_times": ["a search for a fragment's layers with the learned potential PET-MAD (160 atoms): 5,155 s on 16 vCPUs (AMD EPYC).", "anneals by molecular dynamics, and relaxations with a learned potential, and not DFT, 7 runs (90 to 150 atoms): 56 to 141 s each on one shared H100.", "relaxations with a learned potential, and not DFT, 7 runs (90 to 150 atoms): 1 to 4 s each on one shared H100.", "rev-vdW-DF2 relaxation of a slab in our DFT code, 31 runs (80 to 150 atoms): 45 to 764 s each on 16 vCPUs (AMD EPYC, Intel Xeon).", "rev-vdW-DF2 single point on a slab in our DFT code, with a search for lower electronic states, 9 runs (80 to 150 atoms): 31 to 1,264 s each on 16 vCPUs (AMD EPYC, Intel Xeon).", "r²SCAN+rVV10 single point on a slab in our DFT code, with a search for lower electronic states, 8 runs (80 to 150 atoms): 170 to 744 s each on 16 vCPUs (AMD EPYC, Intel Xeon).", "optB88-vdW single point on a slab in our DFT code, with a search for lower electronic states, 8 runs (80 to 150 atoms): 45 to 243 s each on 16 vCPUs (AMD EPYC, Intel Xeon).", "RPBE single point on a slab in our DFT code, with a search for lower electronic states, 8 runs (80 to 150 atoms): 39 to 161 s each on 16 vCPUs (AMD EPYC, Intel Xeon)."]}